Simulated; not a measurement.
{"formula": "Hg2CdTe2Se", "space_group": "Cmc2_1", "property": "point defect", "of": {"defect": "Te vacancy"}, "method": {"name": "r²SCAN+rVV10 supercell at one k-point, searched from several starting structures in PBEsol, corrected for its size, and set against HSE06's band edges", "program": "VASP 6.6.1, with our DFT code for the band edges and the permittivity, and pydefect 0.10.1 for the correction", "known_error": "Seven anion vacancies' levels were 0.6 eV from measured ones on average; formation energies were 0.5 eV off for Schottky and Frenkel pairs, nearly all in halides, and a like calculation of neutral oxygen vacancies was 0.8 eV off; those tests had no host whose gap r²SCAN closes."}, "caution": "Some of these results are doubtful; see the notes after them.", "structure": {"cell": {"a": 13.534, "b": 7.8, "c": 7.412}, "sites": [["Hg", "8b", 0.162, 0.1741, 0], ["Cd", "4a", 0, 0.3512, 0.4734], ["Te", "8b", 0.1625, 0.1696, 0.6183], ["Se", "4a", 0, 0.3384, 0.1166]], "relaxed_in": "r²SCAN+rVV10", "starting_structure": "a calculated one from the Alexandria database"}, "values": {"host_band_gap_eV": 0.48, "stable_charges": [2, 0], "further_charges_may_be_stable": true, "transition_levels": [{"charges": "+2/0", "above_valence_band_eV": 0.3, "below_conduction_band_eV": 0.17}], "formation_energy_with_fermi_level_at_valence_band_top_eV": {"+2": 0.53, "0": 1.14}, "formation_energy_with_fermi_level_in_mid_gap_eV": 1.01, "growth_for_these_energies": {"favours_the_defect": "most", "chemical_potentials_from_elements_at_0_K_eV": {"Te": -0.32}, "in_equilibrium_with": ["the phases into which the crystal would decompose, in its place", "elemental Hg", "solid HgTe from the Materials Project"]}, "opposite_growth": {"chemical_potentials_from_elements_at_0_K_eV": {"Te": 0.0}, "in_equilibrium_with": ["the phases into which the crystal would decompose, in its place", "elemental Te"], "adds_to_formation_energy_eV": 0.32}}, "ground_state": {"method": "r²SCAN+rVV10", "program": "our DFT code", "energy_above_hull_meV_per_atom": 36, "magnetic_order": "none"}, "notes_on_the_results": {"notes": ["Charges from +2 to 0 were calculated, in a supercell of 48 atoms whose images lie 10.8 Å apart. There, at one mean-value k-point, away from Γ, VASP relaxed eight defect structures with PBEsol, and then, with r²SCAN+rVV10, the best at each charge that the defect held. A relaxation stops, often at its first step in the second functional, once it is predicted to gain under 4 meV more in the first or 8 meV in the second, and that gain is counted. One that runs out of steps may have up to 50 meV left. The size correction (after Kumagai and Oba) uses a static permittivity taken as 14.9 to 16.5 by axis. In our DFT code's perturbation theory with r²SCAN a polar vibration is too near zero in frequency to fix the permittivity, and that vibration is taken as real and very soft. That functional gives this crystal a direct gap of only 0.08 eV, so the permittivity is a rough one, from a coarse k-mesh that avoids the points of high symmetry.", "Aligned by the mean electrostatic potential, HSE06's valence-band top lies 0.21 eV below r²SCAN+rVV10's, and its conduction-band bottom 0.23 eV above r²SCAN+rVV10's, whose gap is 0.04 eV with the supercell's settings. Since its bands meet or nearly do, r²SCAN+rVV10's edges needn't be the same states as HSE06's, so whatever rests on them is rough. Spin–orbit coupling is left out, and may narrow that gap by up to a few tenths of an eV. Unless it is said below, a deep level stays put while those edges move, so its depth changes by that edge's shift.", "The level (+2/0) is where those two charges cross, but the charge +1 may be stable between them, since not every starting structure settled in the search for a distortion that traps its electron. The charge of 0 may not be stable at all, since the state at a charge of +1 may lie lower.", "At a charge of +2, its 3 nearest Hg (at first 2.82 Å away) move about 0.65 Å outwards, and its nearest Cd (at first 2.83 Å away) moves about 0.6 Å outwards. At a charge of 0, one Hg atom nearby moves 1.9 Å towards the site, and then has 1 Cd at 2.88 Å and 2 Te at 3.41 to 3.44 Å.", "These energies put the crystal 36 meV per atom above its competing phases of other formulas, so it is taken as level with them, which narrows the chemical potentials' range or fixes them.", "No run was made at a negative charge, since the search stops where PBEsol shows no level of the defect's own for more electrons, so such a state isn't ruled out. Not every starting structure settled in the search for a distortion that traps an electron at a charge of +2, so a lower state at a charge of +1 may have been missed.", "These further numbers aren't settled. With a calculated band mass of 0.052 free-electron masses, a hydrogen-like model would bind the electron at a charge of +1 by roughly 0.012 eV.", "With so narrow a gap in r²SCAN the bands are far from parabolic, so the band mass is rough, and so is a shallow level's depth. Only the nearest neighbours are listed, so longer bonds may be left out.", "The remaining notes are on the crystal's structure and ground state.", "The ground state's bands, in r²SCAN+rVV10, touch or overlap only slightly, and that functional can close a real gap."]}, "run_times": {"this_property": ["Our DFT code, r²SCAN single point (12 atoms, 3×3×3 k-mesh): 14 s on 4 vCPUs (AMD EPYC).", "Our DFT code, r²SCAN single point (12 atoms, 240 k-points): 23 s on 16 vCPUs (AMD EPYC).", "Our DFT code, r²SCAN single point with band energies (12 atoms, 120 k-points, bands at 122 k-points): 32 s on 16 vCPUs (AMD EPYC).", "Our DFT code, r²SCAN single point with band energies, 3 runs (12 atoms, bands at 4 k-points): from 28 s (60 k-points) to 39 s (120 k-points) on 4 vCPUs (AMD EPYC), summing to 1.8 min.", "Our DFT code, HSE06 single point (12 atoms, 36 k-points): 2.7 min on 16 vCPUs (AMD EPYC).", "Our DFT code, HSE06 single point with band energies (12 atoms, 36 k-points, bands at 4 k-points): 3.5 min on 16 vCPUs (AMD EPYC).", "Our DFT code, r²SCAN DFPT permittivity and Born charges with their ground state (12 atoms, 3×3×3 k-mesh): 5.9 min on 16 vCPUs (AMD EPYC).", "Our DFT code, r²SCAN DFPT Γ-point phonons with their ground state (12 atoms, 3×3×3 k-mesh): 42 min on 16 vCPUs (AMD EPYC).", "pydefect, finite-size charge corrections, 10 runs: 2 to 4 s each on 4 vCPUs, summing to 25 s.", "Its runs, timed or not, include those on the perfect crystal, and any on an element, but not those behind its hull of competing phases."]}}